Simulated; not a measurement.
{"formula": "Ca2Ta2O7", "space_group": "Fd-3m", "property": "Seebeck coefficient against doping and temperature", "of": {"carriers": "electrons"}, "method": {"name": "Boltzmann equation at a constant relaxation time, on HSE06's bands with spin–orbit coupling, as our own script fitted them to its levels and r²SCAN's", "program": "The DFT code and BoltzTraP2 26.3.1", "known_error": "In our only tests with gaps over 1 eV in r²SCAN, on three oxides and TiCoSb, whose gaps reach 2.2 eV, it fell short of all 14 measured coefficients, typically by a third."}, "notes": ["BoltzTraP2 interpolated the bands from 27 k-points that symmetry leaves distinct, and misses further points near the edges by about 1 meV.", "Each mass is that of one parabolic band with as many electrons and the same conductivity or Seebeck coefficient.", "While one sign of carrier conducts, the coefficient depends on how the relaxation time changes with energy, and not on its length. The second set of values has scattering in proportion to the density of states, which in doped crystals missed measurements by more, nearly always falling short, and sometimes had the wrong sign.", "Doping only moves the Fermi level in the static crystal's bands, which is crude at 10²¹ per cm³. Phonon drag and polarons are left out, and whether the crystal can be so doped or so heated isn't calculated.", "The remaining notes are on the crystal's structure and ground state.", "A real form can lie above another if it is made at high pressure or temperature. DFT can also misrank two forms, as r²SCAN puts rutile above anatase, and hcp Co above bcc.", "The gap in r²SCAN is typically 20 to 30% too narrow, by our tests."], "structure": {"origin_choice": 2, "cell": {"a": 10.432}, "sites": [["Ca", "16c", 0, 0, 0], ["Ta", "16d", 0.5, 0.5, 0.5], ["O", "8a", 0.125, 0.125, 0.125], ["O", "48f", 0.4326, 0.125, 0.125]], "relaxed_in": "r²SCAN", "starting_structure": "a measured one from the Crystallography Open Database"}, "values": {"net_doping_per_cm3": [1e+18, 1e+19, 1e+20, 1e+21], "seebeck_coefficient_microvolt_per_K": {"300 K": [-534, -338, -164, -73], "600 K": [-665, -468, -278, -123], "900 K": [-736, -538, -342, -161]}, "seebeck_coefficient_with_scattering_by_density_of_states_microvolt_per_K": {"300 K": [-460, -265, -90, 19], "600 K": [-570, -372, -180, -26], "900 K": [-645, -447, -251, -75]}, "conductivity_over_relaxation_time_1e18_per_ohm_m_s": {"300 K": [0.029, 0.29, 2.6, 16], "600 K": [0.019, 0.19, 1.8, 12], "900 K": [0.012, 0.12, 1.1, 9.0]}, "fermi_level_above_the_conduction_band_bottom_eV": {"300 K": [-0.1, -0.03, 0.04, 0.16], "600 K": [-0.27, -0.15, -0.02, 0.12], "900 K": [-0.48, -0.31, -0.12, 0.07]}, "conductivity_mass_in_electron_masses": {"300 K": [0.96, 0.97, 1.1, 1.7], "600 K": [1.5, 1.5, 1.6, 2.3], "900 K": [2.4, 2.4, 2.5, 3.1]}, "seebeck_mass_in_electron_masses": {"300 K": [1.4, 1.4, 1.5, 2.5], "600 K": [1.9, 1.9, 2.0, 2.3], "900 K": [2.2, 2.2, 2.2, 2.3]}, "highest_power_factor_over_relaxation_time_1e10_W_per_m_K2_s": {"300 K": 9.1, "600 K": 20, "900 K": 24}, "doping_at_that_power_factor_per_cm3": {"300 K": 7e+20, "600 K": 6e+20, "900 K": 8e+20}, "seebeck_coefficient_at_that_power_factor_microvolt_per_K": {"300 K": -85, "600 K": -158, "900 K": -181}, "with_a_coefficient_of_at_least_100_microvolt_per_K": {"highest_power_factor_over_relaxation_time_1e10_W_per_m_K2_s": {"300 K": 8.6}, "doping_at_that_power_factor_per_cm3": {"300 K": 4e+20}, "seebeck_coefficient_at_that_power_factor_microvolt_per_K": {"300 K": -101}}, "gap_of_these_bands_eV": 3.75}, "ground_state": {"method": "r²SCAN", "program": "dft", "energy_above_hull_meV_per_atom": 15, "magnetic_order": "none"}, "notes_on_the_results": {"notes": ["The bands are r²SCAN's, corrected by a fit to HSE06's own levels at 29 k-points. Near the edges the fit misses a point that is left out of it by about 2 meV, on average.", "The bands have a gap of 3.75 eV, against a gap of 2.72 eV in r²SCAN with spin–orbit coupling.", "Within 0.3 eV of their bottom, the conduction bands have minima at Γ (one valley, shared by 2 bands) and at Γ (one valley, 0.17 eV higher).", "The highest power factor is sought among the dopings of 10¹⁷ to 10²¹ per cm³ that give the coefficient the carriers' own sign, and leave the Fermi level within 0.5 eV of the gap. At 300 K its coefficient is under 100 μV/K in size, so the carriers' own conduction of heat would leave a poor thermoelectric.", "The remaining notes are on the crystal's structure and ground state.", "The crystal lies 15 meV per atom above another structure of this formula, one built by analogy with a form of Ca₂Nb₂O₇, in space group P2_1."]}, "run_times": {"this_property": ["r²SCAN+SOC single point with band energies, 3 runs (22 atoms, 3×3×3 k-mesh): from 23 s (bands at 10 k-points) to 88 s (bands at 39 k-points) on 16 vCPUs (AMD EPYC), summing to 2.3 min.", "r²SCAN+SOC single point with band energies (22 atoms, 3×3×3 k-mesh, bands at 2 k-points): 28 s on 4 vCPUs (AMD EPYC).", "Gaussian-process model of a hybrid's correction to the bands, 3 runs: 2 to 3 s each on 4 vCPUs (AMD EPYC), summing to 7 s.", "HSE06+SOC single point with band energies, 3 runs (22 atoms, 16 k-points, light settings): from 8.0 min to 9.8 min (both of those: bands at 9 k-points) on 32 vCPUs (AMD EPYC), summing to 26 min.", "BoltzTraP2, band interpolation and Boltzmann transport (22 atoms, 14 bands, 27 irreducible k-points): 8 s on 4 vCPUs (AMD EPYC).", "BoltzTraP2, band interpolation and search for valleys (22 atoms, 14 bands, 27 irreducible k-points): 3 s on 4 vCPUs (AMD EPYC).", "Together these used 15 vCPU-hours."]}}